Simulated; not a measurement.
{"formula": "Ba2Zn3GaSn4", "space_group": "P-4m2", "property": "relaxed structure and formation energy", "method": {"name": "r²SCAN", "program": "dft", "known_error": "On alloys and other crystals with few anions or none in our tests, it missed measured formation enthalpies by 0.05 eV per atom and volumes by 1.5% on average. Its competing phases and elements may have used any of our builds. Put on one zero, their energies agreed within 0.13 meV per atom in nine of ten, but about one magnetic run in fifty ended in another state."}, "notes": ["A learned potential took the relaxation's first steps, and DFT finished it. No distortion of lower symmetry was looked for, except any that an order of spins or orbitals brings, so the crystal may be unstable against one.", "The values with spin–orbit coupling rest on a further run, with no atom moved. All the others leave it out.", "The hull is built from a list of measured and predicted phases of these elements, in the same method. Most of those were relaxed by a learned potential and then loosely by DFT, which in a few left the potential's cell as it was.", "The states at the Fermi level are averaged over about 0.1 eV.", "A label such as Zn1 counts that element's sites, in the structure's order.", "Our list of phases has no other structure of this formula, so none was compared.", "r²SCAN puts grey tin, the reference for Sn, about 0.1 eV per atom too far below white tin, the metal (against the real difference in Mehl et al., arXiv:2010.07168). So a metal's formation energy can be about 0.1 eV too high for each Sn atom, as our fit to measured intermetallics also finds, with a wide scatter. That changes its energy above the hull only where elemental Sn is a competing phase."], "structure": {"cell": {"a": 4.834, "c": 11.125}, "sites": [["Ba", "2g", 0, 0.5, 0.2427], ["Zn", "1a", 0, 0, 0], ["Zn", "2g", 0, 0.5, 0.6318], ["Ga", "1b", 0.5, 0.5, 0], ["Sn", "1c", 0.5, 0.5, 0.5], ["Sn", "1d", 0, 0, 0.5], ["Sn", "2g", 0, 0.5, 0.8728]], "relaxed_in": "r²SCAN", "before_relaxation": {"source": "a calculated one from the Alexandria database", "space_group": "P-4m2", "cell": {"a": 4.862, "c": 11.302}, "sites": [["Ba", "2g", 0, 0.5, 0.2425], ["Zn", "1a", 0, 0, 0], ["Zn", "2g", 0, 0.5, 0.6336], ["Ga", "1b", 0.5, 0.5, 0], ["Sn", "1c", 0.5, 0.5, 0.5], ["Sn", "1d", 0, 0, 0.5], ["Sn", "2g", 0, 0.5, 0.8731]]}}, "values": {"formation_energy_eV_per_atom": -0.463, "energy_above_hull_meV_per_atom": 3, "cohesive_energy_eV_per_atom": 2.9, "band_gap_eV": 0.0, "states_at_fermi_level_per_eV_per_atom": 0.27, "unenhanced_sommerfeld_coefficient_mJ_per_K2_per_mol_of_atoms": 0.64, "density_g_per_cm3": 6.49, "volume_Å3_per_atom": 26.0, "magnetic_order": "none", "formation_energy_with_spin_orbit_eV_per_atom": -0.464, "band_gap_with_spin_orbit_eV": 0.0, "states_at_fermi_level_with_spin_orbit_per_eV_per_atom": 0.26, "dimensions_of_bonding": 3, "is_polar": false, "nearest_neighbours_Å": {"Zn–Sn": 2.68, "Ga–Sn": 2.8, "Ba–Zn": 3.62}, "neighbours": {"Ba": "6 Zn (2 at 3.62 and 4 at 3.69 Å), 2 Ga at 3.62 Å and 8 Sn (4 at 3.65 and 4 at 3.75 Å) [1 more Sn at 4.12 Å]", "Zn1": "4 Sn at 2.80 Å, 4 Ga at 3.42 Å and 4 Ba at 3.62 Å", "Zn2": "5 Sn (1 at 2.68 and 4 at 2.83 Å) and 4 Ba at 3.69 Å", "Ga": "4 Sn at 2.80 Å, 4 Zn at 3.42 Å and 4 Ba at 3.62 Å", "Sn1 and Sn2": "4 Zn at 2.83 Å, 4 Sn at 3.42 Å and 4 Ba at 3.75 Å [distorted cuboctahedron]", "Sn3": "3 Zn (1 at 2.68 and 2 at 2.80 Å), 2 Ga at 2.80 Å and 4 Ba at 3.65 Å [1 more Ba at 4.12 Å]"}, "lowest_mixture_of_other_formulas": [{"formula": "BaZn2Sn2", "space_group": "P4/nmm", "share_of_atoms": 0.75, "formation_energy_eV_per_atom": -0.467, "structure_is_from": "the Materials Project"}, {"formula": "BaGa4", "space_group": "I4/mmm", "share_of_atoms": 0.125, "formation_energy_eV_per_atom": -0.509, "structure_is_from": "the Materials Project"}, {"formula": "BaSn2", "space_group": "P-3m1", "share_of_atoms": 0.075, "formation_energy_eV_per_atom": -0.696, "structure_is_from": "the Materials Project"}, {"formula": "Sn", "share_of_atoms": 0.05}], "energy_above_that_mixture_meV_per_atom": 3}, "notes_on_the_results": {"notes": ["The formation energy is relative to bcc Ba, hcp Zn, α-Ga and grey Sn.", "The relaxed crystal is itself among the listed phases, one from Alexandria.", "No lower state came from starting with parallel spins."]}, "run_times": {"relaxation_and_ground_state": ["The learned potential PET-MAD, first guess at the structure, which DFT may not use (10 atoms): 12 s on 4 vCPUs (Intel Xeon).", "r²SCAN single point, 5 runs (10 atoms): from 11 s (128 k-points, light settings) to 31 s (384 k-points) on 4 vCPUs, summing to 1.7 min.", "r²SCAN relaxation (10 atoms, 144 k-points, 5 steps): 9 s on 16 vCPUs (AMD EPYC).", "r²SCAN single point with band energies (10 atoms, 192 k-points, bands at 104 k-points): 17 s on 16 vCPUs (AMD EPYC).", "r²SCAN single point with density of states (10 atoms, 72 k-points, 576-point k-mesh for the density of states): 30 s on 4 vCPUs (Intel Xeon).", "r²SCAN+SOC single point with density of states (10 atoms, 72 k-points, 576-point k-mesh for the density of states): 31 s on 16 vCPUs (Intel Xeon).", "Together these used 25 vCPU-minutes."]}}